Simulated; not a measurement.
{"formula": "CdFe(SO4)2", "space_group": "C2/m", "property": "altermagnetism and spin splitting", "method": {"name": "r²SCAN+U (U = 2.5 eV on Fe)", "program": "dft", "known_error": "Its classing of a given order agreed with a second analysis for all 137 antiferromagnets in our tests, so it is as sure as the calculated order and structure."}, "notes": ["These values belong to the calculated collinear order, which may well not be the real one, and another order would have others.", "In the calculated order, spins are opposed in half of the Fe–Fe pairs at 4.84 Å and in all at 5.30 Å. The real crystal's pattern can be another.", "The remaining notes are on the crystal's structure and ground state.", "In our tests on oxides, the gap in r²SCAN with a U missed measured ones by 0.5 eV on average, and was about as often too wide as too narrow.", "r²SCAN+U can choose the wrong magnetic order, or give one to a crystal that really has none."], "structure": {"cell": {"a": 8.109, "b": 5.299, "c": 6.904, "beta": 91.59}, "sites": [["Cd", "2a", 0, 0, 0], ["Fe", "2c", 0, 0, 0.5], ["S", "4i", 0.3549, 0, 0.7408], ["O", "4i", 0.2454, 0, 0.5687], ["O", "4i", 0.2685, 0, 0.9241], ["O", "8j", 0.0377, 0.2701, 0.2649]], "relaxed_in": "r²SCAN+U (U = 2.5 eV on Fe)", "starting_structure": "a calculated one, made by putting other elements into a structure from the Materials Project or the Crystallography Open Database and relaxing it with the learned potential PET-OMat"}, "values": {"is_altermagnet": false, "largest_spin_moment_within_a_sphere_μB": 3.46}, "ground_state": {"method": "r²SCAN+U", "program": "dft", "energy_above_hull_meV_per_atom": 0, "magnetic_order": "antiferromagnetic"}, "notes_on_the_results": {"notes": ["It isn't an altermagnet, since a translation takes one spin's atoms to the other's, which makes the two spins' bands the same at every k-point. None of the orders that were searched is one."]}}